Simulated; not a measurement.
{"formula": "Bi6GeTe10", "space_group": "R-3m", "property": "Seebeck coefficient against doping and temperature", "of": {"carriers": "holes"}, "method": {"name": "Boltzmann equation at a constant relaxation time, on r²SCAN's bands with spin–orbit coupling and without rVV10", "program": "The DFT code and BoltzTraP2 26.3.1", "known_error": "In our tests on six undoped semimetals at 300 K, it had the wrong sign in four, and missed the measured coefficients by 9 to 177 μV/K. In later tests with the DFT code on ScAs and WSi₂, whose bands overlap by over 1 eV, it had the right signs, and missed their small coefficients by up to 7 μV/K. In our tests on 18 doped crystals with gaps under 1 eV in r²SCAN, it missed 76 measured coefficients by 24 μV/K in the median, and nine in ten by under 100. Our checks add no k-points between the lines that a note describes, so a value can occasionally be off by several times what they show, above all where many bands cross near an edge, as in a supercell."}, "notes": ["Each mass is that of one parabolic band with as many holes and the same conductivity or Seebeck coefficient. Those are of the holes alone, and count the undoped crystal's own among them.", "The values without an axis are for grains of all orientations side by side.", "While one sign of carrier conducts, the coefficient depends on how the relaxation time changes with energy, and not on its length. The second set of values has scattering in proportion to the density of states, which in doped crystals missed measurements by more, nearly always falling short, and sometimes had the wrong sign.", "The highest power factor is sought among the dopings of 10¹⁷ to 10²¹ per cm³ that give the coefficient the carriers' own sign, and leave the Fermi level within 0.5 eV of the gap.", "Doping only moves the Fermi level in the static crystal's bands, which is crude at 10²¹ per cm³. Phonon drag and polarons are left out, and whether the crystal can be so doped or so heated isn't calculated.", "The remaining notes are on the crystal's structure and ground state.", "Without spin–orbit coupling, the gap in r²SCAN+rVV10 of a compound of Pb, Bi or Po can be far wider than the real one, as it is in PbTe and Bi₂Te₃.", "With spin–orbit coupling a gap in r²SCAN+rVV10 is usually too narrow, so it needn't be nearer the real one than the gap without."], "caution": "Some of these results are doubtful; see the notes after them.", "values": {"net_doping_per_cm3": [1e+18, 1e+19, 1e+20, 1e+21], "seebeck_coefficient_microvolt_per_K": {"300 K": [42, 214, 122, 11], "600 K": [9, 67, 168, null], "900 K": [-17, 0, 119, null]}, "seebeck_coefficient_with_scattering_by_density_of_states_microvolt_per_K": {"300 K": [-15, 25, 37, -36], "600 K": [-58, -46, 20, -29], "900 K": [-69, -68, -38, null]}, "seebeck_coefficient_by_axis_microvolt_per_K": {"a": {"300 K": [29, 203, 121, 3], "600 K": [-8, 48, 162, 36], "900 K": [-33, -17, 103, 74]}, "c": {"300 K": [346, 345, 130, null], "600 K": [271, 286, 208, null], "900 K": [null, null, null, null]}}, "conductivity_over_relaxation_time_1e18_per_ohm_m_s": {"300 K": [0.49, 1.0, 8.3, 29], "600 K": [2.3, 2.4, 6.2, 26], "900 K": [4.9, 4.9, 6.0, null]}, "conductivity_over_relaxation_time_by_axis_1e18_per_ohm_m_s": {"a": {"300 K": [0.71, 1.4, 11, 35], "600 K": [3.3, 3.3, 8.0, 31], "900 K": [6.9, 6.8, 7.9, 27]}, "c": {"300 K": [0.06, 0.24, 3.3, null], "600 K": [0.43, 0.55, 2.4, null], "900 K": [null, null, null, null]}}, "undoped_seebeck_coefficient_microvolt_per_K": {"300 K": -11, "600 K": 3, "900 K": -19}, "undoped_seebeck_coefficient_with_scattering_by_density_of_states_microvolt_per_K": {"300 K": -29, "600 K": -59, "900 K": -70}, "undoped_seebeck_coefficient_by_axis_microvolt_per_K": {"a": {"300 K": -22, "600 K": -14, "900 K": -35}, "c": {"300 K": 304, "600 K": 268, "900 K": null}}, "undoped_conductivity_over_relaxation_time_1e18_per_ohm_m_s": {"300 K": 0.5, "600 K": 2.3, "900 K": 4.9}, "undoped_conductivity_over_relaxation_time_by_axis_1e18_per_ohm_m_s": {"a": {"300 K": 0.72, "600 K": 3.3, "900 K": 6.9}, "c": {"300 K": 0.052, "600 K": 0.42, "900 K": null}}, "undoped_carriers_of_each_sign_per_cm3": {"300 K": 2.1e+18, "600 K": 1.4e+19, "900 K": 4.2e+19}, "fermi_level_below_the_valence_band_top_eV": {"300 K": [-0.01, 0.03, 0.12, 0.29], "600 K": [-0.03, -0.02, 0.08, 0.28], "900 K": [-0.06, -0.05, 0.02, 0.24]}, "conductivity_mass_in_electron_masses": {"300 K": [0.27, 0.3, 0.34, 0.98], "600 K": [0.42, 0.43, 0.48, 1.1], "900 K": [0.65, 0.65, 0.7, null]}, "seebeck_mass_in_electron_masses": {"300 K": [0.49, 0.68, 1.0, null], "600 K": [0.88, 0.89, 0.93, null], "900 K": [0.97, 0.97, 0.97, null]}, "highest_power_factor_over_relaxation_time_1e10_W_per_m_K2_s": {"300 K": 13, "600 K": null, "900 K": null}, "doping_at_that_power_factor_per_cm3": {"300 K": 8e+19, "600 K": null, "900 K": null}, "seebeck_coefficient_at_that_power_factor_microvolt_per_K": {"300 K": 140, "600 K": null, "900 K": null}, "gap_of_these_bands_eV": 0.03}, "structure": {"cell": {"a": 4.37, "c": 104.72}, "sites": [["Bi", "6c", 0, 0, 0.2365], ["Bi", "6c", 0, 0, 0.2979], ["Bi", "6c", 0, 0, 0.4693], ["Ge", "3a", 0, 0, 0], ["Te", "6c", 0, 0, 0.0519], ["Te", "6c", 0, 0, 0.1164], ["Te", "6c", 0, 0, 0.1809], ["Te", "6c", 0, 0, 0.349], ["Te", "6c", 0, 0, 0.4137]], "relaxed_in": "r²SCAN+rVV10", "starting_structure": "a guess, made by putting other elements into another crystal's structure, and relaxing or resizing it with learned potentials"}, "ground_state": {"method": "r²SCAN+rVV10", "program": "dft", "energy_above_hull_meV_per_atom": 7, "magnetic_order": "none"}, "notes_on_the_results": {"notes": ["The undoped crystal's own electrons and holes change the coefficient by 10 μV/K or more up to 10¹⁹ per cm³ at 300 K, up to 10²⁰ at 600 K and up to 10²⁰ at 900 K, and the second set's often at heavier doping and lower temperature too. Those values, of which some even have their sign reversed, hang on the gap, and on giving electrons and holes the same relaxation time. r²SCAN usually makes a gap too narrow. HSE06 gives these bands a gap of 0.02 eV.", "The bands have a gap of 0.03 eV, against a gap of 0.78 eV without spin–orbit coupling. A narrow gap or an overlap can change much with the method, and these results with it.", "The sums count the calculated bands' states within 1.2 eV of the band edges, with BoltzTraP2's limit on the Fermi function's argument (fd._FD_XMAX) set to 60. For the second set, our script finds the mean squared velocity at each energy in bins of 0.005 meV, on up to eight randomly shifted k-meshes.", "BoltzTraP2 interpolated the bands from 824 k-points that symmetry leaves distinct, and misses further points near the edges by about 3 meV. The crystal's lattice planes lie up to 34.9 Å apart, so each k-point near a band edge was put on a line of 16 across the zone, at right angles to those planes. As a check, the sums were repeated with lines of half as many, and with a Fourier series that is smoother from one line to the next, and on a coarser mesh of the interpolated bands, each time with other random shifts. That changes the given tables of Seebeck coefficients and conductivities by 5% or less, with a coefficient's size taken as at least 86 μV/K and at most 500. Any that it changes by over 5%, or doesn't give, is null, as is an axis's coefficient wherever its conductivity is. So is any mass or power factor that rests on one, or itself changes by over 10%, or whose best doping isn't settled.", "The undoped values hang on the gap, and the coefficient above all on the assumption that electrons and holes have the same relaxation time. At 600 K the two sets disagree even in its sign, so the bands alone don't settle it."]}, "run_times": {"this_property": ["r²SCAN single point, 2 runs (17 atoms): 13 s (49 k-points) and 19 s (100 k-points) on 4 vCPUs (AMD EPYC).", "r²SCAN single point with band energies (17 atoms, 49 k-points, bands at 35 k-points): 15 s on 16 vCPUs (AMD EPYC).", "r²SCAN single point with band energies (17 atoms, 49 k-points, bands at 3 k-points): 13 s on 4 vCPUs (AMD EPYC).", "r²SCAN+SOC single point with band energies, 4 runs (17 atoms, 49 k-points): from 26 s (bands at 14 k-points) to 95 s (bands at 77 k-points) on 16 vCPUs, summing to 4.0 min.", "r²SCAN+SOC single point with band energies, 5 runs (17 atoms, 49 k-points): from 2.2 min (bands at 135 k-points) to 9.2 min (bands at 134 k-points) on 16 vCPUs (Intel Xeon), summing to 25 min.", "BoltzTraP2, band interpolation and Boltzmann transport, 4 runs (17 atoms, 19 bands): from 14 s (416 irreducible k-points) to 2.2 min (824 irreducible k-points) on 4 vCPUs (AMD EPYC), summing to 6.1 min.", "Together these used 8.3 vCPU-hours."]}}